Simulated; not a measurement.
{"formula": "ScNiRu", "space_group": "Imma", "property": "optical response and colour of a metal", "method": {"name": "r²SCAN", "program": "dft", "known_error": "In our tests on 21 metals, its reflectance near 633 nm missed the measured one by 4 percentage points in the median, but by 19 to 28 in copper, TiN and AuAl₂, and in an earlier test by 38 in VN."}, "notes": ["The spectrum is that of independent particles, without local fields or spin–orbit coupling. The free electrons' damping isn't calculated, but taken as 0.1 eV. The transitions between bands are smeared by 0.1 eV, and their lifetimes, which would smooth peaks and dips, are left out.", "A reflectance is a flat surface's at normal incidence, and the colour is that of its mirror reflection in daylight. They and ε are means over polarisations. The film is free-standing and has that mean ε, and the sunlight is AM1.5G. The sphere is far smaller than the wavelength, and a value for a range is a mean over photon energy.", "The lowest plasmon is taken as the first energy at which ε₁ rises through zero with an ε₂ under 2, or under 5 if that zero is sharp. The strongest peak of energy loss can lie far higher. Over 8 eV ε₁ often grazes zero, so the plasmon can be many eV wide, and another zero could have counted. Its energy hasn't been tested against measurement."], "structure": {"cell": {"a": 4.893, "b": 4.953, "c": 7.326}, "sites": [["Sc", "4e", 0, 0.25, 0.6268], ["Ni", "4c", 0.25, 0.25, 0.25], ["Ru", "4a", 0, 0, 0]], "relaxed_in": "r²SCAN", "starting_structure": "a calculated one, made by putting other elements into a structure from the Materials Project or the Crystallography Open Database and relaxing it with the learned potential PET-OMat"}, "values": {"unscreened_plasma_energy_of_free_electrons_eV": 4.02, "least_unscreened_plasma_energy_over_polarisations_eV": 3.14, "polarisation_of_plasmon_and_onset": "along b", "lowest_plasmon_eV": 10.13, "interband_onset_eV": null, "reflectance_percent": {"450 nm": 63, "550 nm": 64, "633 nm": 65, "650 nm": 65}, "permittivity_at_633_nm": {"ε1": -7.1, "ε2": 31}, "interband_ε2": {"0.5 eV": 84, "0.75 eV": 61, "1 eV": 52, "1.25 eV": 43, "1.5 eV": 39, "2 eV": 30, "3 eV": 15, "5 eV": 8.4}, "plasmonic_quality_−ε1/ε2_at_633_nm": 0.23, "colour_CIELAB": {"L*": 84, "a*": 0, "b*": 1, "C*": 1}, "sunlight_absorbed_by_an_opaque_piece_percent": 34, "daylight_through_a_10_nm_film_percent": 15, "width_of_hyperbolic_range_eV": 0.0, "absorption_of_a_small_sphere_in_water_um2_per_um3": {"400 to 700 nm": 12, "700 to 1350 nm": 3.4}, "mean_interband_ε2_from_800_to_2500_nm": 53}, "ground_state": {"method": "r²SCAN", "program": "dft", "energy_above_hull_meV_per_atom": 0, "magnetic_order": "none"}, "notes_on_the_results": {"notes": ["The free electrons' plasma energy is 4.02 eV (3.5 along a, 5.1 along b and 3.1 along c). The plasmon is given for light polarised along b, where the crystal conducts best. With the transitions between bands, the lowest plasmon lies at 10.13 eV, where that polarisation's ε₁ rises through zero and ε₂, with the free electrons' part, is 1.6.", "For light polarised along b, the ε₂ of the transitions between bands is already over 1 at 0.3 eV, the lowest energy that is looked at, so no onset is given. A clear window, in which it stays under 1 just above the plasmon, is looked for only where the plasmon lies under 5 eV.", "At 633 nm, depending on the polarisation, it reflects 66% along a, 65% along b and 63% along c, a contrast of 3 points.", "The absorption of a small sphere of it in water has no strong, clear peak between 0.5 and 5 eV, but rises to 63 μm² per μm³ by 5 eV. The sphere's plasmon needs ε₁ near −3.5 and a small ε₂.", "From 0.94 eV to 1.80 eV, ε₁ is negative for one polarisation and positive for another. But to count as hyperbolic it has to be larger in size than ε₂ in both, and no such range is 0.05 eV wide. Within that stretch it comes nearest at 1.52 eV, where ε is 6.1 + 37i along a, −15 + 43i along b and −4.3 + 39i along c."]}, "run_times": {"this_property": ["r²SCAN single point with independent-particle optics (6 atoms, 9×9×9 k-mesh, 105 bands, k·p interpolation between the k-points): 99 s on 4 vCPUs (AMD EPYC)."]}}